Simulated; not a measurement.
{"formula": "Na2CuMgF6", "space_group": "P2_1/c", "property": "electric field gradients and quadrupole couplings", "method": {"name": "r²SCAN+U (U = 3 eV on Cu)", "program": "dft", "known_error": "In our tests on 74 crystals, none a known magnet or with a U, 83 quadrupole couplings lay typically 10% from the measured ones, but small ones can be far off, and in four salts with nearly degenerate d orbitals Fe's Mössbauer splittings were mostly 1.6 to 3 times too large."}, "notes": ["The gradients are for atoms at rest. Vzz is the tensor's principal value of largest size. A coupling is the size of eQVzz/h, for the isotope's tabulated quadrupole moment Q (Stone, IAEA, INDC(NDS)-0833, 2021). A site's number counts its element's sites in the structure's order.", "The gradients are those of the magnetic state, whose order, uneven filling of the orbitals or slight distortion can give a site a gradient or an asymmetry that the structure's symmetry forbids. Where it makes a site's atoms differ, the largest is given. An NQR line leaves out the hyperfine field of that order, which would split it.", "The remaining notes are on the crystal's structure and ground state.", "In our tests on five chlorides and bromides, the gap in r²SCAN with a U was up to 1.5 eV too narrow. We have tested no fluoride, whose gap may be several eV too narrow.", "r²SCAN+U can choose the wrong magnetic order, or give one to a crystal that really has none."], "caution": "The crystal's structure or ground state is in some doubt; see the notes after the results.", "structure": {"cell": {"a": 5.397, "b": 5.598, "c": 9.163, "beta": 125.37}, "sites": [["Na", "4e", 0.2682, 0.0585, 0.753], ["Cu", "2a", 0, 0, 0], ["Mg", "2d", 0.5, 0, 0.5], ["F", "4e", 0.1445, 0.0331, 0.2436], ["F", "4e", 0.2571, 0.6919, 0.0536], ["F", "4e", 0.3623, 0.2059, 0.0504]], "relaxed_in": "r²SCAN+U (U = 3 eV on Cu)", "starting_structure": "a calculated one from the Alexandria database"}, "values": {"sites": {"Na": {"Vzz_1e21_V_per_m2": -0.6, "asymmetry": 0.42, "isotope": "23Na", "quadrupole_coupling_size_MHz": 1.51, "highest_NQR_line_MHz": 0.778}, "Cu": {"Vzz_1e21_V_per_m2": 30.3, "asymmetry": 0.03, "Vzz_axis": "towards a neighbouring F", "isotope": "63Cu", "quadrupole_coupling_size_MHz": 161, "highest_NQR_line_MHz": 80.5}, "Mg": {"Vzz_1e21_V_per_m2": 0.88, "asymmetry": 0.15, "isotope": "25Mg", "quadrupole_coupling_size_MHz": 4.25, "highest_NQR_line_MHz": 1.27}, "F1": {"Vzz_1e21_V_per_m2": 8.88, "asymmetry": 0.13}, "F2": {"Vzz_1e21_V_per_m2": 5.52, "asymmetry": 0.09}, "F3": {"Vzz_1e21_V_per_m2": 5.6, "asymmetry": 0.07}}}, "ground_state": {"method": "r²SCAN+U", "program": "dft", "energy_above_hull_meV_per_atom": 12, "magnetic_order": "antiferromagnetic", "kind_of_order_is_decided_in_this_method": false}, "notes_on_the_results": {"notes": ["Among the atoms of Cu, Vzz lies along 2 different directions.", "By Löwdin's projections, Cu's d orbitals hold 9.14 electrons, and dxy + dx²−y² − (dxz + dyz)/2 − dz² is +0.83, with z along the axis of Vzz. These counts move charge from anions to cations, so they compare only between sites with like neighbours, and to about 0.03 electron. A positive imbalance makes Vzz more positive, but uneven p orbitals, which aren't counted, often outweigh it.", "The remaining notes are on the crystal's structure and ground state.", "The magnetic order is undecided, since the lowest states are too close to rank with confidence.", "The gap depends on the order: in r²SCAN+U and on the same k-points, another state, with a net moment of 1.0 μB per formula unit, has a gap that is 0.09 eV narrower.", "The electrons with a U may settle in several states, and this is the lowest that a search found in this cell."]}, "run_times": {"this_property": ["r²SCAN+U single point with electric field gradients (20 atoms, 200 k-points, spin-polarised): 75 s on 16 vCPUs (Intel Xeon).", "r²SCAN+U single point (20 atoms, 200 k-points, spin-polarised): 54 s on 16 vCPUs (Intel Xeon).", "Together these used 34 vCPU-minutes."]}}